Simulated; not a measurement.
{"formula": "La2NiPdN", "space_group": "P4/mmm", "property": "orbital make-up of the electronic states", "method": {"name": "r²SCAN, with Löwdin's projections of the states", "program": "our DFT code", "known_error": "In our tests on 61 crystals, our DFT code and VASP agreed within 0.05 eV on a centre and 1 point on a share nine times in ten, but another choice of orbitals often changes a share by 10 to 60% of itself, and typically moves a centre by 0.1 eV, or by 0.3 for an early metal's d and 0.7 for a metal's p."}, "notes": ["Our DFT code projects the states on free atoms' orbitals, made orthogonal by Löwdin's method, and our own script averages over energy, so counts and shares are approximate.", "A shell's centre is the mean energy of the middle 80% of its filled states, over all its element's atoms, and its marks are the means around their 10% and 90% points. Its count includes its share of the bonds, so a formally empty shell has one too.", "What a shell has below the lowest energy that is counted, as in the 2s bands of N, O and F, is left out, so its count can be short.", "Energies are from the Fermi level, and states are counted down to −12 eV. A shell may have gaps between its marks, so its centre is a mean and needn't be a level. Weight in a distant band can pull a mark far out, and the centre too.", "Densities of states are of both spins, and are converged to about 5%, except beside narrow peaks and in dips. Those at the Fermi level are averaged over about 0.1 eV, so beside a steep edge they take in its tail.", "The rest of the states lies in shells that aren't named, such as most elements' outer s, or in no orbital, as between the atoms. Most metals' empty p shells aren't projected on, so their neighbours' counts and shares take in part of that weight.", "The d shell of La is wide enough to take in part of the neighbours' states, so its weight in the filled states and at the Fermi level can be too high.", "The f shell of La is empty in the free atom, so its count is mixed in from other states, and its weight in the filled states and at the Fermi level depends much on the projection."], "caution": "The crystal's structure or ground state is in some doubt; see the notes after the results.", "values": {"filled_shells": {"La 5d": {"electrons_per_atom": 1.9, "centre_eV": -2.57, "lower_mark_eV": -4.6, "upper_mark_eV": -0.4}, "La 4f": {"electrons_per_atom": 0.2, "centre_eV": -2.34, "lower_mark_eV": -4.3, "upper_mark_eV": -0.3}, "Ni 3d": {"electrons_per_atom": 8.6, "centre_eV": -2.18, "lower_mark_eV": -4.3, "upper_mark_eV": -0.9}, "Pd 4d": {"electrons_per_atom": 9.3, "centre_eV": -3.35, "lower_mark_eV": -3.8, "upper_mark_eV": -2.5}, "N 2p": {"electrons_per_atom": 4.1, "centre_eV": -4.19, "lower_mark_eV": -6.1, "upper_mark_eV": -1.4}}, "states_at_the_fermi_level_per_eV_per_atom": 0.63, "mean_states_per_eV_per_atom_in_ranges_from_the_fermi_level": {"−1.5 to 0 eV": 0.51, "−0.3 to 0 eV": 0.57, "0 to 0.3 eV": 0.8, "0 to 1.5 eV": 0.81}, "shares_at_the_fermi_level_percent": {"La 5d": 43, "Ni 3d": 25, "N 2p": 8, "La 4f": 6, "Pd 4d": 3, "the rest": 15}, "states_at_the_fermi_level_per_eV_per_atom_of_its_element": {"La 5d": 0.67, "La 4f": 0.09, "Ni 3d": 0.79, "Pd 4d": 0.11, "N 2p": 0.24}}, "structure": {"cell": {"a": 5.187, "c": 3.676}, "sites": [["La", "2e", 0, 0.5, 0.5], ["Ni", "1a", 0, 0, 0], ["Pd", "1c", 0.5, 0.5, 0], ["N", "1b", 0, 0, 0.5]], "relaxed_in": "r²SCAN", "starting_structure": "a calculated one from the Alexandria database"}, "ground_state": {"method": "r²SCAN", "program": "our DFT code", "energy_above_hull_meV_per_atom": 98, "magnetic_order": "ferromagnetic"}, "notes_on_the_results": {"notes": ["Within 1.5 eV of the Fermi level the density of states, per eV and atom and averaged over about 0.1 eV, is highest (0.93) at the lower end of that range. Within 1.5 eV of the Fermi level it is lowest (0.37) at −0.50 eV.", "The remaining notes are on the crystal's structure and ground state.", "DFT often gives a metal weak moments that the real one lacks, so this one's may not be real."]}, "run_times": {"this_property": ["Our DFT code, r²SCAN single point with density of states, 2 runs (5 atoms, 3,042-point k-mesh for the density of states, spin-polarised): 19 s (490 k-points) and 31 s (1,815 k-points) on 16 vCPUs."]}}